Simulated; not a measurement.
{"formula": "Ti3Fe", "space_group": "Cmcm", "property": "electric field gradients and quadrupole couplings", "method": {"name": "r²SCAN", "program": "dft", "known_error": "In our tests on 74 crystals, none a known magnet or with a U, 83 quadrupole couplings lay typically 10% from the measured ones, but small ones can be far off, and in four salts with nearly degenerate d orbitals Fe's Mössbauer splittings were mostly 1.6 to 3 times too large."}, "notes": ["The gradients are for atoms at rest. Vzz is the tensor's principal value of largest size. A coupling is the size of eQVzz/h, for the isotope's tabulated quadrupole moment Q (Stone, IAEA, INDC(NDS)-0833, 2021). A site's number counts its element's sites in the structure's order.", "The gradients are those of the magnetic state, whose order, uneven filling of the orbitals or slight distortion can give a site a gradient or an asymmetry that the structure's symmetry forbids. Where it makes a site's atoms differ, the largest is given. An NQR line leaves out the hyperfine field of that order, which would split it.", "The remaining notes are on the crystal's structure and ground state.", "r²SCAN puts the magnetic metals Cr, Fe and Co too low in energy beside many of their compounds, so one that has been made can seem unstable, most of all where that element is among its competing phases.", "r²SCAN can give a metal moments that are too large, or that the real one lacks, and can choose the wrong order."], "caution": "Some of these results are doubtful; see the notes after them.", "values": {"sites": {"Ti1": {"Vzz_1e21_V_per_m2": 3.22, "asymmetry": 0.8, "Vzz_axis": "along c", "isotope": "49Ti", "quadrupole_coupling_size_MHz": 19.2, "highest_NQR_line_MHz": 3.84}, "Ti2": {"Vzz_1e21_V_per_m2": -1.74, "asymmetry": 0.34, "Vzz_axis": "along c", "isotope": "49Ti", "quadrupole_coupling_size_MHz": 10.4, "highest_NQR_line_MHz": 2.2}, "Fe": {"Vzz_1e21_V_per_m2": 4.69, "asymmetry": 0.02}}}, "structure": {"cell": {"a": 3.013, "b": 10.16, "c": 8.173}, "sites": [["Ti", "4c", 0, 0.0645, 0.25], ["Ti", "8f", 0, 0.366, 0.0583], ["Fe", "4c", 0, 0.7602, 0.25]], "relaxed_in": "r²SCAN", "starting_structure": "a calculated one from the Alexandria database"}, "ground_state": {"method": "r²SCAN", "program": "dft", "energy_above_hull_meV_per_atom": 98, "magnetic_order": "antiferromagnetic"}, "notes_on_the_results": {"notes": ["At Fe, a coarser mesh of k-points may change the gradient by up to a quarter, or by 0.04 × 10²¹ V/m² where it is small.", "The remaining notes are on the crystal's structure and ground state.", "Another structure of this formula, one from Alexandria in space group Immm, lies 62 meV per atom below the crystal."]}, "run_times": {"this_property": ["r²SCAN single point with electric field gradients, 2 runs (16 atoms, spin-polarised): 88 s (360 k-points) and 2.5 min (780 k-points) on 16 vCPUs (AMD EPYC)."]}}